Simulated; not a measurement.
{"material": "amorphous SiO₂/largely crystalline HfO₂ with an oxide layer of 50% Mg and 50% Sc", "family": "dipole layers between amorphous silica and largely crystalline hafnia", "design": {"dopant": "Sc", "codopant": "Mg", "share": 50}, "added_cations_1e14_per_cm2": {"Mg": 3.63, "Sc": 3.63}, "method": "Learned potentials made this structure. NEP89 quenched the two films, and PET-MAD relaxed them, and then, with every mass set to 25 u, melted the middle of the stack at 5000 K, held it at 3200 K for 4.5 ps, cooled it to 1400 K in 9 ps and then to 100 K, and relaxed it. r²SCAN at 500 eV (PAW, Γ point, dipole correction) then relaxed it for up to 12 steps, towards 0.12 eV/Å. Atoms tagged 0 stayed where the potentials put them, and those tagged 2 moved as one body. The undoped stacks' and crystalline oxides' values were calculated beforehand in the DFT code, with the same PAW files. A threshold shift is the vacuum step of a blank, which is the same stack with a layer of HfO₂, less this stack's.", "check_against_measurements": "This method missed its check: for six elements, differences between mean shifts were 0.32 V off, where 0.25 was allowed and predicting no change gives 0.44. That supports a large change's direction, and not its size. The other quantities are unchecked. Measured with Sc alone, in other stacks: −0.05 V for a whole film of its oxide, with fixed charge taken out (Adachi et al., ECS Transactions 11(4), 157, 2007).", "limits": "There is no silicon channel, gate metal or fixed charge, and the layer was put at the interface by hand. The potentials have no explicit long-range electrostatics. PET-MAD's energies favour large dipoles more than r²SCAN's do, so it probably exaggerates differences between layers. The slab's free faces can set its gap. The melt's height is fixed by an assumed volume for each oxide, which the added thickness mostly repeats.", "note": "This is one small glass. Its step scatters from glass to glass by 0.6 to 1.2 V, depending on the layer, so only the mean of many is a prediction. A state's shares are as the DFT code divides it among the atoms, and another division would give other shares.", "zero_of_the_shifts": "The blank only adds HfO₂ to HfO₂, which should shift nothing, yet its vacuum step lies 0.26 ± 0.05 V from that of the stack with no layer, for an unknown cause. So the zero of these shifts is unsure by about that much, and those from the blank were mostly more negative than the measured ones.", "threshold_shift_of_all_cells_V": {"mean": -0.277, "standard_error": 0.072, "cells": 128, "mean_from_the_stack_with_no_layer": -0.012}, "r2SCAN": {"vacuum_step_hafnia_less_silica_eV": -1.055, "slab_gap_eV": 4.268, "highest_filled_state_shares": {"O": 0.94, "Si": 0.0, "Hf": 0.06, "Sc": 0.0, "Mg": 0.0}, "lowest_empty_state_shares": {"O": 0.39, "Si": 0.0, "Hf": 0.61, "Sc": 0.0, "Mg": 0.0}, "threshold_shift_V": -0.869, "largest_force_left_eV_per_angstrom": 0.118, "dopants": {"Mg": {"effective_coordination_number": 3.85, "oxygen_bond_angstrom": 1.986, "share_of_its_oxygens_on_Si": 0.64, "share_of_its_oxygens_on_Hf": 0.5}, "Sc": {"effective_coordination_number": 5.09, "oxygen_bond_angstrom": 2.091, "share_of_its_oxygens_on_Si": 0.47, "share_of_its_oxygens_on_Hf": 0.68}}, "Si_O_Si_bridges": 39, "oxygens_on_one_Si": 18, "O_O_bonds": 0}, "structure_from_the_learned_potentials": {"cell_angstrom": [10.5, 10.5, 28.0], "elements": "O O O O O Si O Si O O O O Si O Si O Si O Si O O O O Si O Si Si Si O Si O O O Si O Si Si O Si Si O O Si O O Si O Si O O O O O O O Si Si O O O O Si O O O O O O Si O O Si O O O O Hf O Hf Hf Hf Hf O O O O O O O Hf O O O O O O Hf O Hf Hf O O O O O O Hf O O O O Hf O Hf O O O Hf O Hf O O O O Hf O O O O O Hf Hf Hf O O Hf Hf O O Hf O Hf Hf Hf O Sc O O O Mg Mg Sc O Sc Mg O O O Mg Sc O O", "tags": "111010001010100110011111111010010001111111010010001100111010000001000010112111222221212221211121221211112122112121212222221122122212111112112112111111111111111111", "positions_angstrom": [[4.929, 2.38, 12.562], [2.101, 1.964, 11.684], [6.42, 7.926, 11.687], [7.817, 4.798, 7.784], [1.779, 4.699, 15.566], [1.522, 1.25, 6.033], [5.402, 3.393, 7.527], [4.64, 0.647, 6.164], [1.974, 9.688, 14.752], [2.52, 8.545, 5.213], [4.018, 4.31, 9.636], [1.077, 5.396, 6.514], [4.902, 10.363, 9.153], [9.558, 6.74, 7.745], [8.636, 4.002, 6.628], [9.348, 1.199, 9.21], [1.754, 8.182, 14.134], [3.071, 0.876, 5.919], [10.462, 2.067, 8.386], [2.322, 7.828, 9.742], [3.091, 6.072, 11.442], [7.644, 6.893, 9.486], [7.663, 0.712, 17.274], [6.337, 7.688, 10.102], [0.536, 0.302, 17.045], [2.026, 7.288, 11.232], [8.918, 1.242, 10.784], [1.106, 8.886, 5.93], [9.46, 4.835, 14.885], [4.436, 5.568, 5.532], [0.708, 10.421, 5.47], [0.833, 2.838, 9.502], [4.964, 9.688, 5.531], [10.241, 6.297, 6.326], [1.336, 2.779, 5.428], [8.781, 10.026, 13.04], [4.418, 5.524, 10.715], [5.099, 0.804, 10.423], [5.394, 3.832, 13.047], [0.923, 2.805, 11.114], [0.456, 6.838, 11.206], [9.59, 5.022, 9.715], [2.011, 4.146, 6.06], [6.921, 3.725, 13.614], [1.316, 8.785, 7.557], [4.153, 4.334, 8.012], [4.321, 0.392, 16.89], [5.995, 3.208, 6.003], [0.04, 7.7, 5.548], [4.352, 5.691, 7.153], [9.06, 5.278, 12.181], [0.937, 4.36, 11.558], [7.597, 3.036, 5.897], [9.241, 5.176, 5.658], [3.275, 10.076, 9.182], [10.272, 5.391, 11.135], [0.198, 4.286, 15.78], [9.753, 3.099, 7.369], [7.422, 5.872, 17.194], [5.626, 4.54, 5.138], [3.855, 8.33, 7.452], [4.02, 8.399, 5.822], [4.667, 7.1, 5.086], [5.421, 1.825, 5.399], [1.115, 1.322, 7.578], [7.543, 1.941, 11.217], [2.792, 3.655, 7.413], [5.012, 0.698, 7.748], [2.661, 8.774, 8.474], [3.067, 4.83, 5.018], [5.1, 6.654, 9.815], [8.626, 5.834, 8.714], [5.951, 3.259, 18.853], [5.962, 0.632, 19.291], [2.291, 2.087, 22.981], [5.577, 3.08, 15.981], [2.335, 6.646, 16.833], [7.305, 6.416, 14.359], [7.541, 8.484, 22.554], [2.29, 5.898, 21.458], [0.541, 8.486, 22.556], [0.541, 3.234, 22.556], [7.541, 7.011, 21.166], [9.112, 8.633, 18.38], [0.54, 9.736, 20.972], [2.113, 0.189, 19.23], [0.542, 1.763, 21.166], [5.792, 7.34, 22.98], [0.541, 4.486, 20.973], [5.66, 7.104, 17.418], [9.289, 9.778, 22.927], [2.906, 7.407, 15.03], [9.29, 5.712, 19.352], [7.207, 10.352, 13.344], [9.29, 2.087, 22.98], [9.422, 0.488, 19.27], [4.042, 8.484, 22.557], [7.54, 1.762, 21.166], [2.494, 1.228, 17.589], [5.79, 5.898, 21.458], [3.756, 7.876, 17.386], [2.294, 5.33, 19.122], [0.975, 7.768, 17.81], [0.035, 5.211, 17.165], [2.29, 7.338, 22.982], [6.343, 8.368, 18.625], [5.79, 0.649, 21.455], [9.291, 7.338, 22.981], [3.69, 2.802, 17.841], [4.064, 5.325, 17.017], [4.039, 4.484, 20.975], [0.423, 9.522, 18.748], [7.54, 9.735, 20.97], [3.652, 3.629, 15.695], [4.039, 9.734, 20.973], [2.489, 1.954, 15.572], [2.288, 9.779, 22.93], [2.29, 0.649, 21.456], [0.541, 7.012, 21.167], [9.291, 0.65, 21.455], [5.79, 2.088, 22.981], [5.79, 4.53, 22.932], [5.906, 8.187, 15.756], [5.733, 5.749, 19.25], [7.54, 3.234, 22.556], [4.041, 1.762, 21.167], [0.41, 7.387, 14.51], [4.04, 7.011, 21.17], [7.538, 4.485, 20.973], [2.288, 4.529, 22.933], [5.838, 1.694, 17.5], [9.291, 5.899, 21.457], [7.532, 9.856, 18.878], [1.023, 2.622, 18.208], [4.812, 9.35, 13.748], [9.412, 1.881, 17.61], [4.217, 4.426, 18.914], [9.29, 4.528, 22.929], [9.205, 3.172, 19.145], [6.501, 8.317, 13.684], [5.791, 9.78, 22.929], [0.438, 4.321, 18.979], [7.6, 4.467, 18.756], [4.041, 3.234, 22.557], [10.378, 2.675, 15.856], [7.366, 4.572, 15.444], [2.1, 8.244, 12.529], [5.443, 4.832, 11.736], [4.326, 4.473, 14.063], [3.828, 2.116, 11.002], [6.086, 0.874, 12.134], [9.206, 6.568, 13.76], [9.82, 0.354, 13.916], [0.844, 0.838, 14.997], [9.476, 6.862, 17.76], [5.921, 9.075, 9.303], [9.916, 2.31, 11.606], [7.987, 3.319, 17.027], [8.281, 3.472, 12.273], [4.116, 9.223, 15.545], [9.074, 10.276, 11.435], [8.668, 8.445, 13.342]]}, "structure_after_r2SCAN": {"cell_angstrom": [10.5, 10.5, 28.0], "elements": "O O O O O Si O Si O O O O Si O Si O Si O Si O O O O Si O Si Si Si O Si O O O Si O Si Si O Si Si O O Si O O Si O Si O O O O O O O Si Si O O O O Si O O O O O O Si O O Si O O O O Hf O Hf Hf Hf Hf O O O O O O O Hf O O O O O O Hf O Hf Hf O O O O O O Hf O O O O Hf O Hf O O O Hf O Hf O O O O Hf O O O O O Hf Hf Hf O O Hf Hf O O Hf O Hf Hf Hf O Sc O O O Mg Mg Sc O Sc Mg O O O Mg Sc O O", "tags": "111010001010100110011111111010010001111111010010001100111010000001000010112111222221212221211121221211112122112121212222221122122212111112112112111111111111111111", "positions_angstrom": [[4.956, 2.444, 12.633], [2.002, 1.969, 11.824], [6.544, 8.053, 11.651], [7.817, 4.798, 7.784], [2.013, 4.983, 15.528], [1.522, 1.25, 6.033], [5.402, 3.393, 7.527], [4.64, 0.647, 6.164], [2.207, 9.932, 14.626], [2.52, 8.545, 5.213], [4.002, 4.392, 9.616], [1.077, 5.396, 6.514], [4.897, 10.393, 9.174], [9.558, 6.74, 7.745], [8.636, 4.002, 6.628], [9.315, 1.231, 9.18], [1.943, 8.389, 14.104], [3.071, 0.876, 5.919], [10.462, 2.067, 8.386], [2.333, 7.81, 9.733], [3.168, 6.105, 11.474], [7.659, 6.905, 9.478], [7.916, 1.005, 17.167], [6.38, 7.756, 10.084], [0.821, 0.583, 16.94], [2.114, 7.33, 11.257], [8.877, 1.3, 10.75], [1.106, 8.886, 5.93], [9.692, 5.073, 14.793], [4.436, 5.568, 5.532], [0.708, 10.421, 5.47], [0.876, 2.788, 9.509], [4.964, 9.688, 5.531], [10.241, 6.297, 6.326], [1.336, 2.779, 5.428], [8.982, 10.208, 13.054], [4.468, 5.563, 10.689], [5.056, 0.787, 10.487], [5.493, 3.914, 12.992], [0.895, 2.829, 11.122], [0.533, 6.877, 11.318], [9.65, 5.064, 9.694], [2.011, 4.146, 6.06], [7.02, 3.853, 13.54], [1.316, 8.785, 7.557], [4.153, 4.334, 8.012], [4.571, 0.671, 16.774], [5.995, 3.208, 6.003], [0.04, 7.7, 5.548], [4.352, 5.691, 7.153], [9.106, 5.352, 12.137], [0.996, 4.395, 11.504], [7.597, 3.036, 5.897], [9.241, 5.176, 5.658], [3.269, 10.08, 9.179], [10.332, 5.438, 11.117], [0.431, 4.563, 15.7], [9.753, 3.099, 7.369], [7.638, 6.144, 17.067], [5.626, 4.54, 5.138], [3.855, 8.33, 7.452], [4.02, 8.399, 5.822], [4.667, 7.1, 5.086], [5.421, 1.825, 5.399], [1.115, 1.322, 7.578], [7.479, 1.937, 11.177], [2.792, 3.655, 7.413], [5.012, 0.698, 7.748], [2.661, 8.774, 8.474], [3.067, 4.83, 5.018], [5.125, 6.741, 9.838], [8.626, 5.834, 8.714], [6.224, 3.581, 18.735], [6.224, 0.957, 19.188], [2.558, 2.435, 22.877], [5.807, 3.386, 15.904], [2.606, 6.926, 16.871], [7.515, 6.591, 14.262], [7.807, 8.833, 22.45], [2.556, 6.246, 21.355], [0.807, 8.834, 22.453], [0.808, 3.582, 22.452], [7.808, 7.36, 21.062], [9.378, 8.964, 18.265], [0.806, 10.084, 20.868], [2.379, 0.508, 19.143], [0.808, 2.111, 21.062], [6.058, 7.688, 22.876], [0.808, 4.834, 20.87], [5.902, 7.382, 17.331], [9.555, 10.127, 22.823], [3.116, 7.675, 15.014], [9.547, 6.046, 19.249], [7.43, 10.539, 13.41], [9.556, 2.435, 22.876], [9.686, 0.817, 19.169], [4.308, 8.832, 22.453], [7.806, 2.11, 21.062], [2.747, 1.516, 17.491], [6.056, 6.246, 21.354], [4.006, 8.173, 17.363], [2.554, 5.667, 18.951], [1.224, 8.072, 17.764], [0.226, 5.482, 17.074], [2.557, 7.686, 22.878], [6.643, 8.689, 18.454], [6.056, 0.997, 21.352], [9.557, 7.686, 22.878], [3.946, 3.078, 17.783], [4.362, 5.612, 16.941], [4.305, 4.832, 20.871], [0.682, 9.848, 18.667], [7.806, 10.083, 20.866], [3.864, 3.924, 15.637], [4.305, 10.082, 20.869], [2.748, 2.23, 15.475], [2.554, 10.128, 22.826], [2.556, 0.997, 21.353], [0.807, 7.36, 21.063], [9.557, 0.998, 21.351], [6.057, 2.437, 22.877], [6.056, 4.878, 22.828], [6.057, 8.403, 15.605], [5.996, 6.075, 19.158], [7.807, 3.582, 22.453], [4.307, 2.11, 21.063], [0.588, 7.624, 14.482], [4.307, 7.359, 21.066], [7.805, 4.833, 20.869], [2.554, 4.877, 22.829], [6.088, 1.978, 17.401], [9.557, 6.247, 21.353], [7.806, 10.178, 18.779], [1.283, 2.937, 18.099], [5.066, 9.694, 13.589], [9.671, 2.189, 17.504], [4.507, 4.717, 18.821], [9.556, 4.876, 22.826], [9.471, 3.488, 19.043], [6.725, 8.5, 13.624], [6.057, 10.128, 22.826], [0.691, 4.629, 18.878], [7.872, 4.784, 18.645], [4.307, 3.582, 22.454], [10.641, 2.944, 15.752], [7.567, 4.791, 15.332], [2.266, 8.358, 12.484], [5.555, 4.824, 11.615], [4.458, 4.685, 13.946], [3.764, 2.015, 11.182], [6.018, 0.806, 12.282], [9.432, 6.74, 13.645], [10.053, 0.527, 13.888], [1.114, 1.112, 14.874], [9.74, 7.192, 17.64], [5.952, 9.127, 9.272], [9.843, 2.439, 11.531], [8.247, 3.603, 16.931], [8.228, 3.584, 12.091], [4.328, 9.52, 15.404], [9.206, 10.383, 11.431], [8.851, 8.62, 13.324]]}, "run_times": ["melt and quench of 2 cells with the learned potential PET-MAD, 64 runs (162 atoms): 2,001 to 4,975 s each on 4 vCPUs (AMD EPYC, Intel Xeon).", "r²SCAN relaxation, 128 runs (162 atoms): 108 to 693 s each on 16 vCPUs (AMD EPYC, Intel Xeon).", "HSE06 single point, 4 runs (162 atoms): 415 to 692 s each on 16 vCPUs (AMD EPYC)."]}